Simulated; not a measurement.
{"series": "The resistivity of F in place of an atom in conductors for wiring", "what_changes": "the conductor, and the site in a compound", "about": "These values are gathered from the members' own records, and the series may have further members that aren't given here. A pair of members is compared in the methods that have both. The methods disagree on it if two put it in opposite orders, each by more than any stated margin, and it's otherwise too close to tell if one is within that margin. Signs are counted likewise. A percentage is null where the mean size is within the margin. Agreement between methods doesn't show that they're right.", "quantities": [{"quantity": "the added resistivity in the dilute limit, in µΩ·cm per at.%, as a mean over directions", "methods_and_checks": ["The cold residual resistivity of a lone relaxed defect, by plane-wave PAW DFT, with no spin–orbit coupling. This method passed its lab check on elemental metals. The main method differed from the measured residual resistivities of 67 solutes and vacancies, in 12 elemental metals, by 30% on average, where our limit for passing is 35%. The 6 vacancies were off by a factor of 1.6 on average (5 too high), and the 12 solutes in cobalt by a factor of 1.6 on average (11 too low). The worst was a magnetic solute, too low by a factor of 4.9 in r²SCAN, but within a quarter in three other functionals. The main method differed from 6 less certain values, among them Ru's only two, by a factor of 2.3 on average. We found no measurement for Rh, Ir or a compound."], "members": [{"member": "Cu: F on the Cu site", "note": "Another form lies within 0.04 eV, and may be the real one.", "r²SCAN": 5.13, "PBEsol": 5.04, "RPBE": 5.0, "LAK": 5.23}, {"member": "Al3Sc: F bound to a vacancy on the Al site", "r²SCAN": 19.8, "PBEsol": 19.7, "RPBE": 19.6, "LAK": 20.0}, {"member": "Al3Sc: F bound to a vacancy on the Sc site", "r²SCAN": 22.2, "PBEsol": 22.3, "RPBE": 21.6, "LAK": 22.1}, {"member": "CoSi2: F bound to a vacancy on the Co site", "r²SCAN": 21.6, "PBEsol": 21.2, "RPBE": 21.5, "LAK": 22.2}, {"member": "CoSi2: F bound to a vacancy on the Si site", "r²SCAN": 17.7, "PBEsol": 17.6, "RPBE": 18.0, "LAK": 17.8}, {"member": "CuAl2: F beside a vacancy on the Cu site", "note": "In r²SCAN it's only metastable, since the same atoms are 0.17 eV lower as a pair: F in a hole 3.2 Å from a vacancy on the Cu site.", "r²SCAN": 8.01, "PBEsol": 7.31, "RPBE": 7.02, "LAK": 8.27}, {"member": "CuAl2: F bound to a vacancy on the Al site", "r²SCAN": 11.9, "PBEsol": 11.1, "RPBE": 10.8, "LAK": 12.4}, {"member": "Ir: F on the Ir site", "note": "Its r²SCAN energy of formation is about 0.4 eV higher than in the small cell, and so may not have converged.", "r²SCAN": 4.87, "PBEsol": 4.81, "RPBE": 4.85, "LAK": 5.06}, {"member": "Mo: F bound to a vacancy on the Mo site", "r²SCAN": 10.4, "PBEsol": 9.51, "RPBE": 10.2, "LAK": 12.0}, {"member": "NiAl: F bound to a vacancy on the Al site", "note": "In r²SCAN it's only metastable, since the same atoms are 0.63 eV lower as a pair: F at a vacancy of Ni, near Ni on the Al site.", "r²SCAN": 11.0, "PBEsol": 10.7, "RPBE": 10.7, "LAK": 11.5}, {"member": "NiAl: F bound to a vacancy on the Ni site", "r²SCAN": 10.7, "PBEsol": 10.2, "RPBE": 10.2, "LAK": 11.1}, {"member": "NiSi: F bound to a vacancy on the Ni site", "r²SCAN": 17.7, "PBEsol": 17.2, "RPBE": 17.6, "LAK": 18.3}, {"member": "NiSi: F on the Si site", "r²SCAN": 28.4, "PBEsol": 28.0, "RPBE": 28.5, "LAK": 29.0}, {"member": "Rh: F on the Rh site", "r²SCAN": 3.73, "PBEsol": 3.79, "RPBE": 3.78, "LAK": 3.69}, {"member": "Ru: F bound to a vacancy on the Ru site", "r²SCAN": 8.61, "PBEsol": 8.58, "RPBE": 8.66, "LAK": 8.83}, {"member": "RuAl: F bound to a vacancy on the Ru site", "r²SCAN": 9.55, "PBEsol": 9.3, "RPBE": 9.54, "LAK": 9.92}, {"member": "RuAl: F on the Al site", "note": "In r²SCAN it's only metastable, since the same atoms are 1.75 eV lower as a pair: F at a vacancy of Ru, near Ru on the Al site.", "r²SCAN": 5.93, "PBEsol": 5.45, "RPBE": 5.7, "LAK": 6.69}, {"member": "Ta: F bound to a vacancy on the Ta site", "r²SCAN": 6.9, "PBEsol": 6.38, "RPBE": 6.86, "LAK": 8.09}, {"member": "TiSi2: F bound to a vacancy on the Ti site", "r²SCAN": 36.1, "PBEsol": 36.3, "RPBE": 35.9, "LAK": 35.6}, {"member": "TiSi2: F on the Si site", "r²SCAN": 26.7, "PBEsol": 26.8, "RPBE": 26.9, "LAK": 27.0}, {"member": "Al3Ti: F bound to a vacancy on the Al site 4d", "r²SCAN": 23.3, "PBEsol": 24.0, "RPBE": 24.1, "LAK": 23.4}, {"member": "Al3Ti: F bound to a vacancy on the Ti site", "r²SCAN": 42.2, "PBEsol": 42.9, "RPBE": 43.1, "LAK": 42.0}, {"member": "Al3Ti: F on the Al site 2b", "note": "Another form lies within 0.04 eV, and may be the real one.", "r²SCAN": 23.6, "PBEsol": 25.0, "RPBE": 24.5, "LAK": 22.8}, {"member": "Al3Zr: F bound to a vacancy on the Al site 4c", "r²SCAN": 38.6, "PBEsol": 38.2, "RPBE": 38.8, "LAK": 38.7}, {"member": "Al3Zr: F bound to a vacancy on the Al site 4d", "r²SCAN": 44.5, "PBEsol": 44.0, "RPBE": 44.6, "LAK": 44.5}, {"member": "Al3Zr: F bound to a vacancy on the Al site 4e", "r²SCAN": 32.5, "PBEsol": 32.6, "RPBE": 32.6, "LAK": 32.2}, {"member": "Al3Zr: F bound to a vacancy on the Zr site", "r²SCAN": 61.5, "PBEsol": 61.8, "RPBE": 62.1, "LAK": 60.3}, {"member": "Al: F bound to a vacancy on the Al site", "r²SCAN": 3.71, "PBEsol": 3.39, "RPBE": 3.36, "LAK": 3.82}, {"member": "Co2Si: F bound to a vacancy on the Co site 4c (number 1)"}, {"member": "Co2Si: F bound to a vacancy on the Co site 4c (number 2)"}, {"member": "Co2Si: F on the Si site"}, {"member": "Co: F on the Co site"}, {"member": "CoAl: F bound to a vacancy on the Al site"}, {"member": "CoAl: F bound to a vacancy on the Co site"}, {"member": "CuAl: F bound to a vacancy on the Al site 2d", "note": "In r²SCAN it's only metastable, since the same atoms are 0.71 eV lower as a pair: F at a vacancy of Cu, near Cu on the Al site 2d.", "r²SCAN": 18.8, "PBEsol": 17.5, "RPBE": 16.6, "LAK": 19.0}, {"member": "CuAl: F bound to a vacancy on the Al site 4i (number 1)", "note": "In r²SCAN it's only metastable, since the same atoms are 0.33 eV lower as a pair: F at a vacancy of Cu, near Cu on the Al site 4i (number 1). Another form lies within 0.04 eV, and may be the real one.", "r²SCAN": 20.9, "PBEsol": 19.9, "RPBE": 19.6, "LAK": 21.1}, {"member": "CuAl: F bound to a vacancy on the Al site 4i (number 2)", "r²SCAN": 14.3, "PBEsol": 13.7, "RPBE": 13.7, "LAK": 14.5}, {"member": "CuAl: F bound to a vacancy on the Cu site 2a", "r²SCAN": 9.72, "PBEsol": 9.17, "RPBE": 9.04, "LAK": 9.81}, {"member": "CuAl: F bound to a vacancy on the Cu site 4i (number 1)", "r²SCAN": 16.0, "PBEsol": 15.2, "RPBE": 15.0, "LAK": 16.2}, {"member": "CuAl: F bound to a vacancy on the Cu site 4i (number 2)", "r²SCAN": 12.7, "PBEsol": 11.7, "RPBE": 11.0, "LAK": 12.9}, {"member": "IrAl: F on the Al site", "note": "The small cell's value is 59% higher, so the large one's may not have converged. Its r²SCAN energy of formation is about 0.4 eV lower than in the small cell, and so may not have converged. Spin–orbit coupling, which these values lack, raises the small cell's by 17%.", "r²SCAN": 13.0, "PBEsol": 11.6, "RPBE": 10.8, "LAK": 15.2}, {"member": "IrAl: F on the Ir site", "note": "The small cell's value is 52% higher, so the large one's may not have converged. Its r²SCAN energy of formation is about 0.4 eV lower than in the small cell, and so may not have converged. Spin–orbit coupling, which these values lack, raises the small cell's by 22%.", "r²SCAN": 24.6, "PBEsol": 23.2, "RPBE": 21.0, "LAK": 30.1}, {"member": "Mo3Al: F bound to a vacancy on the Al site", "r²SCAN": 21.4, "PBEsol": 21.8, "RPBE": 22.0, "LAK": 21.0}, {"member": "Mo3Al: F bound to a vacancy on the Mo site", "r²SCAN": 51.7, "PBEsol": 52.9, "RPBE": 51.9, "LAK": 48.8}, {"member": "Mo3Si: F bound to a vacancy on the Mo site", "r²SCAN": 22.3, "PBEsol": 22.6, "RPBE": 22.8, "LAK": 22.1}, {"member": "Mo3Si: F bound to a vacancy on the Si site", "r²SCAN": 14.7, "PBEsol": 15.2, "RPBE": 15.2, "LAK": 14.6}, {"member": "Nb: F bound to a vacancy on the Nb site", "r²SCAN": 5.9, "PBEsol": 5.6, "RPBE": 5.86, "LAK": 6.47}, {"member": "Ni2Al3: F bound to a vacancy on the Al site 2d", "note": "In r²SCAN it's only metastable, since the same atoms are 0.43 eV lower as a pair: F at a vacancy of Ni, near Ni on the Al site 2d.", "r²SCAN": 28.1, "PBEsol": 25.9, "RPBE": 26.5, "LAK": 29.8}, {"member": "Ni2Al3: F bound to a vacancy on the Ni site", "r²SCAN": 23.9, "PBEsol": 23.8, "RPBE": 23.8, "LAK": 23.7}, {"member": "Ni2Al3: F off the middle of the Al site 1a", "note": "In r²SCAN it's only metastable, since the same atoms are 0.81 eV lower as a pair: F at a vacancy of Ni, near Ni on the Al site 1a.", "r²SCAN": 25.4, "PBEsol": 23.9, "RPBE": 24.4, "LAK": 25.8}, {"member": "Ni2Si: F bound to a vacancy on the Ni site 4c (number 1)", "r²SCAN": 20.9, "PBEsol": 20.7, "RPBE": 20.5, "LAK": 21.4}, {"member": "Ni2Si: F bound to a vacancy on the Ni site 4c (number 2)", "r²SCAN": 24.6, "PBEsol": 24.3, "RPBE": 24.2, "LAK": 25.4}, {"member": "Ni2Si: F on the Si site", "r²SCAN": 28.0, "PBEsol": 28.3, "RPBE": 28.8, "LAK": 27.9}, {"member": "Ni3Al: F bound to a vacancy on the Ni site"}, {"member": "Ni3Al: F on the Al site"}, {"member": "NiSi2: F bound to a vacancy on the Ni site", "note": "By our own energies silicon separates from this compound before it reaches its exact composition. Even beside silicon, Ni would occupy more than 2% of the Si sites at 400 °C in r²SCAN and RPBE, though not in PBEsol, so the real crystal may never be dilute in its defects.", "r²SCAN": 34.1, "PBEsol": 29.4, "RPBE": 26.7, "LAK": 36.3}, {"member": "NiSi2: F bound to a vacancy on the Si site", "note": "By our own energies silicon separates from this compound before it reaches its exact composition. Even beside silicon, Ni would occupy more than 2% of the Si sites at 400 °C in r²SCAN and RPBE, though not in PBEsol, so the real crystal may never be dilute in its defects.", "r²SCAN": 36.1, "PBEsol": 31.4, "RPBE": 28.7, "LAK": 38.4}, {"member": "RhAl: F bound to a vacancy on the Rh site", "note": "The small cell's value is 34% higher, so the large one's may not have converged.", "r²SCAN": 22.9, "PBEsol": 22.7, "RPBE": 21.3, "LAK": 23.7}, {"member": "RhAl: F on the Al site", "note": "The small cell's value is 29% higher, so the large one's may not have converged.", "r²SCAN": 10.5, "PBEsol": 10.1, "RPBE": 9.78, "LAK": 11.0}, {"member": "Ru2Al3: F bound to a vacancy on the Al site 2a", "note": "In r²SCAN it's only metastable, since the same atoms are 1.78 eV lower as a pair: F at a vacancy of Ru, near Ru on the Al site 2a.", "r²SCAN": 65.6, "PBEsol": 66.9, "RPBE": 67.7, "LAK": 66.2}, {"member": "Ru2Al3: F bound to a vacancy on the Al site 4e", "r²SCAN": 48.5, "PBEsol": 45.5, "RPBE": 46.5, "LAK": 51.3}, {"member": "Ru2Al3: F bound to a vacancy on the Ru site", "r²SCAN": 39.6, "PBEsol": 36.5, "RPBE": 37.7, "LAK": 42.7}, {"member": "RuSi (CsCl type): F on the Ru site", "r²SCAN": 11.3, "PBEsol": 10.8, "RPBE": 10.8, "LAK": 11.5}, {"member": "RuSi (CsCl type): F on the Si site", "note": "The small cell's value is 82% higher, so the large one's may not have converged. Its r²SCAN energy of formation is about 0.3 eV lower than in the small cell, and so may not have converged. In r²SCAN, PBEsol, RPBE and LAK the program warns that the defect's disturbance fills the supercell.", "r²SCAN": 15.9, "PBEsol": 14.4, "RPBE": 13.6, "LAK": 15.5}, {"member": "TaSi2: F bound to a vacancy on the Si site", "r²SCAN": 51.5, "PBEsol": 51.4, "RPBE": 52.0, "LAK": 51.3}, {"member": "TaSi2: F bound to a vacancy on the Ta site", "r²SCAN": 77.5, "PBEsol": 77.0, "RPBE": 77.1, "LAK": 76.0}, {"member": "TiAl: F bound to a vacancy on the Al site"}, {"member": "TiAl: F bound to a vacancy on the Ti site"}, {"member": "TiSi2 (C49): F bound to a vacancy on the Si site 4c (number 1)", "r²SCAN": 58.3, "PBEsol": 55.8, "RPBE": 62.2, "LAK": 59.4}, {"member": "TiSi2 (C49): F bound to a vacancy on the Si site 4c (number 2)", "r²SCAN": 58.0, "PBEsol": 55.9, "RPBE": 58.6, "LAK": 59.3}, {"member": "TiSi2 (C49): F on the Ti site", "note": "A host atom has moved 0.71 Å from its site, so the name says only how the defect began, and the method is less reliable for it.", "r²SCAN": 97.0, "PBEsol": 89.7, "RPBE": 99.7, "LAK": 98.9}, {"member": "W: F bound to a vacancy on the W site", "note": "Spin–orbit coupling, which these values lack, raises the small cell's by 18%.", "r²SCAN": 16.8, "PBEsol": 14.4, "RPBE": 16.3, "LAK": 19.9}, {"member": "ZrSi2: F begun on the Zr site, with a host atom displaced", "note": "The small cell's value is 15% higher, so the large one's may not have converged. A host atom has moved 1.06 Å from its site, so the name says only how the defect began, and the method is less reliable for it.", "r²SCAN": 53.6, "PBEsol": 51.4, "RPBE": 50.0, "LAK": 54.4}, {"member": "ZrSi2: F bound to a vacancy on the Si site 4c (number 1)", "note": "Another form lies within 0.04 eV, and may be the real one.", "r²SCAN": 45.6, "PBEsol": 44.8, "RPBE": 43.6, "LAK": 45.5}, {"member": "ZrSi2: F bound to a vacancy on the Si site 4c (number 2)", "r²SCAN": 36.9, "PBEsol": 33.7, "RPBE": 35.5, "LAK": 39.2}, {"member": "Ag: F on the Ag site", "r²SCAN": 4.66, "PBEsol": 4.74, "RPBE": 4.61, "LAK": 4.32}, {"member": "Au: F on the Au site", "r²SCAN": 4.41, "PBEsol": 4.69, "RPBE": 4.5, "LAK": 3.98}, {"member": "Ni: F on the Ni site"}, {"member": "Pd: F on the Pd site"}, {"member": "Pt: F on the Pt site"}, {"member": "V: F bound to a vacancy on the V site"}]}]}